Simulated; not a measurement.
{"formula": "Ru2HfGa", "space_group": "P4/mmm", "property": "relaxed structure and formation energy", "method": {"name": "r²SCAN", "program": "dft", "known_error": "On alloys and other crystals with few anions or none in our tests, it missed measured formation enthalpies by 0.05 eV per atom and volumes by 1.5% on average. Its competing phases and elements may have used any of our builds. Put on one zero, their energies agreed within 0.13 meV per atom in nine of ten, but about one magnetic run in fifty ended in another state."}, "notes": ["A learned potential took the relaxation's first steps, and DFT finished it. No distortion of lower symmetry was looked for, except any that an order of spins or orbitals brings, so the crystal may be unstable against one.", "The values with spin–orbit coupling rest on a further run, with no atom moved. All the others leave it out.", "The hull is built from a list of measured and predicted phases of these elements, in the same method. Most of those were relaxed by a learned potential and then loosely by DFT, which in a few left the potential's cell as it was.", "In our tests the cohesive energies of 22 transition metals missed by 0.4 eV per atom on average, and a compound carries its elements' errors in proportion.", "The states at the Fermi level are averaged over about 0.1 eV.", "The formation energy is relative to hcp Ru, hcp Hf and α-Ga."], "values": {"formation_energy_eV_per_atom": -0.65, "energy_above_hull_meV_per_atom": 9, "cohesive_energy_eV_per_atom": 6.1, "band_gap_eV": 0.0, "states_at_fermi_level_per_eV_per_atom": 0.5, "unenhanced_sommerfeld_coefficient_mJ_per_K2_per_mol_of_atoms": 1.18, "density_g_per_cm3": 12.39, "volume_Å3_per_atom": 15.09, "magnetic_order": "none", "formation_energy_with_spin_orbit_eV_per_atom": -0.653, "band_gap_with_spin_orbit_eV": 0.0, "states_at_fermi_level_with_spin_orbit_per_eV_per_atom": 0.51, "dimensions_of_bonding": 3, "is_polar": false, "nearest_neighbours_Å": {"Ru–Ga": 2.7, "Ru–Hf": 2.7}, "neighbours": {"Ru": "4 Hf at 2.70 Å, 4 Ga at 2.70 Å and 6 Ru (4 at 3.07 and 2 at 3.20 Å)", "Hf": "8 Ru at 2.70 Å, 4 Ga at 3.07 Å and 2 Hf at 3.20 Å", "Ga": "8 Ru at 2.70 Å and 4 Hf at 3.07 Å"}, "shortest_distances_of_other_pairs_Å": {"Ga–Ga": 3.2}, "lowest_mixture_of_other_formulas": [{"formula": "HfRu3Ga2", "space_group": "P-3m1", "share_of_atoms": 0.6, "formation_energy_eV_per_atom": -0.582, "structure_is_from": "Alexandria"}, {"formula": "Hf3Ru4Ga", "space_group": "R-3m", "share_of_atoms": 0.4, "formation_energy_eV_per_atom": -0.774, "structure_is_by_analogy": true}], "energy_above_that_mixture_meV_per_atom": 9}, "structure": {"cell": {"a": 4.341, "c": 3.203}, "sites": [["Ru", "2e", 0, 0.5, 0.5], ["Hf", "1a", 0, 0, 0], ["Ga", "1c", 0.5, 0.5, 0]], "relaxed_in": "r²SCAN", "before_relaxation": {"source": "a calculated one from the Open Quantum Materials Database", "space_group": "P4/mmm", "cell": {"a": 4.37, "c": 3.22}, "sites": [["Ru", "2e", 0, 0.5, 0.5], ["Hf", "1a", 0, 0, 0], ["Ga", "1c", 0.5, 0.5, 0]]}}, "notes_on_the_results": {"notes": ["Another structure of this formula, one from the Materials Project in space group Fm-3m, lies 8 meV per atom above the crystal.", "No lower state came from starting with parallel spins."]}, "run_times": {"relaxation_and_ground_state": ["The learned potential PET-MAD, first guess at the structure, which DFT may not use (4 atoms): 16 s on 4 vCPUs (Intel Xeon).", "r²SCAN single point, 4 runs (4 atoms): from 5 s (144 k-points, spin-polarised) to 8 s (504 k-points, spin-polarised, light settings) on 4 vCPUs (AMD EPYC), summing to 26 s.", "r²SCAN relaxation (4 atoms, 588 k-points, 5 steps): 10 s on 4 vCPUs (AMD EPYC).", "r²SCAN relaxation (4 atoms, 3,388 k-points, 4 steps): 12 s on 16 vCPUs (AMD EPYC).", "r²SCAN single point with band energies (4 atoms, 700 k-points, bands at 326 k-points): 10 s on 4 vCPUs (AMD EPYC).", "r²SCAN single point with density of states (4 atoms, 2,662 k-points): 15 s on 4 vCPUs (AMD EPYC).", "r²SCAN+SOC single point with density of states (4 atoms, 2,662 k-points): 10 s on 16 vCPUs (AMD EPYC).", "Together these used 11 vCPU-minutes."]}}